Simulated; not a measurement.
{"formula": "NbO2", "space_group": "C2", "property": "plasma frequency and Fermi velocity", "method": {"name": "r²SCAN", "program": "The DFT code and BoltzTraP2 26.3.1", "known_error": "In our tests on 28 metals, its plasma frequencies missed the measured ones by 13% in the median and were mostly too high, most of all in the magnets Fe and FeSn, at 1.7 and 2.6 times the measured."}, "notes": ["BoltzTraP2 interpolated the bands from 1326 irreducible k-points. The sums over the Fermi surface are at 300 K, without spin–orbit coupling. The plasma frequency is Drude's, unscreened. All electrons are taken to have one mean free path λ, which isn't calculated. Correlations that make electrons heavier are left out."], "structure": {"cell": {"a": 9.511, "b": 3.938, "c": 6.744, "beta": 113.32}, "sites": [["Nb", "2a", 0, 0, 0], ["Nb", "4c", 0.1504, 0.2197, 0.5825], ["O", "4c", 0.0099, 0.2151, 0.7488], ["O", "4c", 0.168, 0.732, 0.1121], ["O", "4c", 0.173, 0.7206, 0.555]], "relaxed_in": "r²SCAN", "starting_structure": "a calculated one from the Alexandria database"}, "values": {"plasma_frequency_eV": 1.97, "rms_fermi_velocity_1e5_m_per_s": 4.04, "resistivity_times_mean_free_path_1e-16_ohm_m2": 51.4, "lowest_plasma_frequency_eV": 0.66, "highest_plasma_frequency_eV": 3.18, "resistivity_times_mean_free_path_along_best_axis_1e-16_ohm_m2": 20.0, "resistivity_times_mean_free_path_along_worst_axis_1e-16_ohm_m2": 396}, "ground_state": {"method": "r²SCAN", "program": "dft", "energy_above_hull_meV_per_atom": 102, "magnetic_order": "none"}, "notes_on_the_results": {"notes": ["The plasma frequency is 3.18 eV along b, 1.07 along c and 0.66 normal to the bc plane, with a root mean square of 1.97. On their own k-mesh, these sums have 0.12 states per eV and atom at the Fermi level.", "The resistivity times λ is 20.0 × 10⁻¹⁶ Ω m² along b, 168 at 3° from c and 396 at 3° from the normal to the bc plane, with a harmonic mean of 51.4.", "The remaining notes are on the crystal's structure and ground state.", "The crystal lies 102 meV per atom above another structure of this formula, one from the Materials Project in space group I4_1/a."]}, "run_times": {"this_property": ["r²SCAN single point with band energies, 5 runs (9 atoms, 400 k-points): from 11 s (bands at 205 k-points) to 23 s (bands at 1,326 k-points) on 16 vCPUs (AMD EPYC), summing to 80 s.", "BoltzTraP2, band interpolation and Boltzmann transport, 3 runs (9 atoms, 2 bands): from 2 s (205 irreducible k-points) to 7 s (1,326 irreducible k-points) on 4 vCPUs (Intel Xeon), summing to 12 s.", "Together these used 22 vCPU-minutes."]}}